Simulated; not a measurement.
{"formula": "LaPd7Zn5", "space_group": "Imm2", "property": "plasma frequency and Fermi velocity", "method": {"name": "r²SCAN", "program": "The DFT code and BoltzTraP2 26.3.1", "known_error": "In our tests on 28 metals, its plasma frequencies missed the measured ones by 13% in the median and were mostly too high, most of all in the magnets Fe and FeSn, at 1.7 and 2.6 times the measured."}, "notes": ["BoltzTraP2 interpolated the bands from 1245 irreducible k-points. The sums over the Fermi surface are at 300 K, without spin–orbit coupling. The plasma frequency is Drude's, unscreened. All electrons are taken to have one mean free path λ, which isn't calculated. Correlations that make electrons heavier are left out."], "values": {"plasma_frequency_eV": 3.89, "rms_fermi_velocity_1e5_m_per_s": 5.43, "resistivity_times_mean_free_path_1e-16_ohm_m2": 19.1, "lowest_plasma_frequency_eV": 3.76, "highest_plasma_frequency_eV": 3.97, "resistivity_times_mean_free_path_along_best_axis_1e-16_ohm_m2": 18.3, "resistivity_times_mean_free_path_along_worst_axis_1e-16_ohm_m2": 20.3}, "structure": {"cell": {"a": 5.265, "b": 8.841, "c": 8.784}, "sites": [["La", "2a", 0, 0, 0], ["Pd", "2a", 0, 0, 0.3384], ["Pd", "2a", 0, 0, 0.6518], ["Pd", "2b", 0, 0.5, 0.7201], ["Pd", "4d", 0, 0.2867, 0.4866], ["Pd", "4d", 0, 0.3437, 0.9973], ["Zn", "2b", 0, 0.5, 0.2613], ["Zn", "8e", 0.2466, 0.2513, 0.7423]], "relaxed_in": "r²SCAN", "starting_structure": "a calculated one from the Alexandria database"}, "ground_state": {"method": "r²SCAN", "program": "dft", "energy_above_hull_meV_per_atom": 80, "magnetic_order": "none"}, "notes_on_the_results": {"notes": ["The plasma frequency is 3.97 eV along b, 3.93 along a and 3.76 along c, with a root mean square of 3.89. On their own k-mesh, these sums have 0.31 states per eV and atom at the Fermi level.", "The resistivity times λ is 18.3 × 10⁻¹⁶ Ω m² along a, 18.8 along b and 20.3 along c, with a harmonic mean of 19.1."]}, "run_times": {"this_property": ["r²SCAN single point with band energies, 8 runs (13 atoms, 256 k-points): from 21 s (bands at 71 k-points) to 2.6 min (bands at 622 k-points) on 16 vCPUs, summing to 8.8 min.", "BoltzTraP2, band interpolation and Boltzmann transport, 4 runs (13 atoms, 5 bands): from 5 s (71 irreducible k-points) to 9 s (1,245 irreducible k-points) on 4 vCPUs (Intel Xeon), summing to 25 s.", "Together these used 2.4 vCPU-hours."]}}